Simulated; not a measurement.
{"series": "The hops that limit the travel of guests with a vacancy of As in zinc-blende AlAs, at the charge -2", "what_changes": "the guest", "about": "These values are gathered from the members' own records, and the series may have further members that aren't given here. A pair of members is compared in the methods that have both. The methods disagree on it if two put it in opposite orders, each by more than any stated margin, and it's otherwise too close to tell if one is within that margin. Signs are counted likewise. A percentage is null where the mean size is within the margin. Agreement between methods doesn't show that they're right.", "quantities": [{"quantity": "the migration volume, in Å³", "methods_and_checks": ["Plane-wave PAW DFT, from supercells' stresses, with each method on its own lattice. This kind missed its check against measurements. The main methods missed five measured migration volumes, all small, by 93% of their mean size on average. Only one was in a host with a gap, germanium, where r²SCAN has the right sign but over twice the size. No saddle's anisotropy was checked. A migration volume can depend on the supercell's size, mostly in oxides and Ge. In r²SCAN a larger supercell changed 13 of 77 migration volumes by over 10% and 0.5 Å³, with a median of 19% among those. Ten of them were among the 32 in oxides, and two among the five in Ge."], "members": [{"member": "S on a site of As paired with a vacancy of As", "note": "The atom that moves most is As.", "r²SCAN": -6.6, "HSE06": -7.5, "DD-r²SCAN": -7.3}, {"member": "Se on a site of As paired with a vacancy of As", "note": "The atom that moves most is As.", "r²SCAN": -8.2, "HSE06": -8.8, "PBEsol": -5.4}], "agreement": {"margin": 0.7, "all methods": {"on_each_member's_sign": {"agree": 2, "disagree": 0}, "on_each_pair's_order": {"agree": 1, "disagree": 0}}, "HSE06 against r²SCAN": {"on_each_member's_sign": {"agree": 2, "disagree": 0}, "on_each_pair's_order": {"agree": 1, "disagree": 0}, "mean_difference": -0.75, "mean_absolute_difference_as_percent_of_the_mean_size": 10.1, "mean_absolute_difference_in_changes_between_members_as_percent_of_their_mean_size": 18.7}}}]}